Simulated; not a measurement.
{"material": "amorphous SiO₂/largely crystalline HfO₂ with an oxide layer of 50% Ga and 50% Sn, at 3.6×10¹⁴ cations/cm²", "family": "thinner and thicker dipole layers between amorphous silica and largely crystalline hafnia", "design": {"dopant": "Sn", "codopant": "Ga", "share": 50, "cations": 4}, "added_cations_1e14_per_cm2": {"Ga": 1.81, "Sn": 1.81}, "method": "Learned potentials made this structure. NEP89 quenched the two films, and PET-MAD relaxed them, and then, with every mass set to 25 u, melted the middle of the stack at 5000 K, held it at 3200 K for 4.5 ps, cooled it to 1400 K in 9 ps and then to 100 K, and relaxed it. r²SCAN at 500 eV (PAW, Γ point, dipole correction) then relaxed it for up to 12 steps, towards 0.12 eV/Å. Atoms tagged 0 stayed where the potentials put them, and those tagged 2 moved as one body. The undoped stacks' and crystalline oxides' values were calculated beforehand in the DFT code, with the same PAW files. A threshold shift is the vacuum step of a blank, which is the same stack with a layer of HfO₂, less this stack's. The blank's layer has as many cations as this one. What HSE06 adds to the blank is taken from a blank with eight. No cell was tested for whether bonds still join the silica to the hafnia.", "check_against_measurements": "At this dose the method failed its check. With La, Al and Y, mean shifts from the blank were 0.165 V off, where predicting no shift gives 0.166, though the three came out in the measured order. From the stack with no layer, which wasn't the check's zero, they were 0.05 V off. The measured values were interpolated or scaled from other doses, and the other elements and quantities are unchecked at this one. No measured shift was compared for Ga. No measured shift was compared for Sn.", "limits": "There is no silicon channel, gate metal or fixed charge, and the layer was put at the interface by hand. The potentials have no explicit long-range electrostatics. PET-MAD's energies favour large dipoles more than r²SCAN's do, so it probably exaggerates differences between layers. The slab's free faces can set its gap. The melt's height is fixed by an assumed volume for each oxide, which the added thickness mostly repeats.", "note": "This is one small glass. Its step scatters from glass to glass by 0.6 to 1.2 V, depending on the layer, so only the mean of many is a prediction. A state's shares are as the DFT code divides it among the atoms, and another division would give other shares.", "zero_of_the_shifts": "The blank only adds HfO₂ to HfO₂, which should shift nothing, yet its vacuum step lies 0.21 ± 0.05 V from that of the stack with no layer, for an unknown cause. So the zero of these shifts is unsure by about that much, and those from the blank were mostly more negative than the measured ones.", "threshold_shift_of_all_cells_V": {"mean": 0.028, "standard_error": 0.079, "cells": 119, "mean_from_the_stack_with_no_layer": 0.277}, "r2SCAN": {"vacuum_step_hafnia_less_silica_eV": -1.741, "slab_gap_eV": 2.973, "highest_filled_state_shares": {"O": 0.95, "Si": 0.04, "Hf": 0.01, "Ga": 0.0, "Sn": 0.0}, "lowest_empty_state_shares": {"O": 0.55, "Si": 0.01, "Hf": 0.06, "Ga": 0.01, "Sn": 0.36}, "threshold_shift_V": 0.209, "largest_force_left_eV_per_angstrom": 0.11, "dopants": {"Ga": {"effective_coordination_number": 3.88, "oxygen_bond_angstrom": 1.849, "share_of_its_oxygens_on_Si": 0.33, "share_of_its_oxygens_on_Hf": 0.67}, "Sn": {"effective_coordination_number": 4.28, "oxygen_bond_angstrom": 2.0, "share_of_its_oxygens_on_Si": 0.25, "share_of_its_oxygens_on_Hf": 0.75}}, "Si_O_Si_bridges": 43, "oxygens_on_one_Si": 10, "O_O_bonds": 0}, "structure_from_the_learned_potentials": {"cell_angstrom": [10.5, 10.5, 28.0], "elements": "O O O O O O Si O Si Si Si O O O O O Si Si Si O O O O O O Si Si Si O O O Si O O O O Si O O O O Si O O O O Si Si O O Si Si O O Si O O O O O Si Si Si Si O O O Si O O O Si O O Hf O O Hf Hf Hf O O O Hf O O O O Hf O O O Hf O O Hf O O O O Hf O Hf O O Hf O O O O O O Hf Hf Hf O Hf Hf O O O Hf Hf O Hf O O O Hf O Hf O O O O O O O O Hf Hf O O Hf O Ga O O O O O O Sn Ga Sn", "tags": "01000110010010111010110110011101111010000110111101110000110000011010101022221112112112212212212122211122122221112211111112221112121121212122221111111111111", "positions_angstrom": [[2.609, 7.785, 8.363], [5.42, 9.026, 13.32], [5.663, 5.964, 8.58], [4.306, 8.141, 6.415], [8.296, 1.01, 6.251], [7.542, 8.117, 12.198], [8.605, 1.093, 11.816], [8.242, 5.737, 7.575], [5.286, 4.387, 8.514], [0.193, 1.672, 13.964], [10.488, 8.053, 6.529], [6.395, 3.799, 7.504], [4.059, 0.91, 12.77], [2.153, 3.563, 5.795], [5.656, 3.728, 9.942], [1.27, 9.972, 9.434], [3.073, 0.796, 14.039], [8.825, 5.439, 6.088], [1.286, 8.347, 9.137], [3.838, 4.085, 7.852], [4.666, 1.303, 10.227], [3.214, 3.094, 11.605], [0.274, 1.742, 6.085], [7.763, 2.142, 10.869], [8.691, 7.334, 15.004], [6.728, 1.001, 6.582], [0.624, 3.317, 6.329], [4.127, 8.498, 14.23], [7.926, 6.638, 9.825], [9.545, 0.169, 10.852], [6.477, 1.127, 8.21], [5.635, 0.257, 9.415], [1.573, 0.943, 13.452], [6.241, 9.864, 10.671], [5.716, 2.828, 12.287], [6.797, 8.0, 7.599], [0.408, 3.654, 9.478], [1.538, 8.068, 6.011], [9.853, 0.628, 8.279], [2.889, 5.972, 6.34], [6.051, 10.086, 6.158], [2.539, 4.546, 11.459], [1.597, 4.477, 10.156], [4.785, 4.361, 5.435], [0.562, 2.109, 9.991], [3.234, 5.965, 11.446], [4.404, 2.024, 11.664], [0.101, 0.58, 9.68], [9.567, 6.902, 5.791], [9.537, 4.419, 9.895], [6.616, 9.413, 12.233], [8.706, 5.536, 10.751], [9.976, 4.324, 5.759], [4.895, 9.647, 8.479], [7.15, 6.618, 8.392], [6.222, 2.207, 5.598], [3.92, 4.484, 14.335], [1.147, 7.718, 10.584], [7.487, 4.775, 5.326], [0.604, 3.731, 7.883], [3.409, 4.463, 6.318], [5.507, 8.925, 7.161], [6.265, 3.812, 5.884], [6.731, 3.379, 11.12], [1.526, 4.849, 12.787], [0.049, 7.833, 8.18], [8.928, 4.701, 16.869], [2.859, 7.511, 6.779], [0.135, 8.096, 13.412], [9.984, 9.557, 6.18], [9.626, 1.933, 12.77], [9.77, 0.587, 6.672], [8.868, 3.65, 20.66], [1.876, 8.9, 20.667], [7.119, 10.314, 21.146], [3.619, 1.254, 22.674], [10.482, 4.616, 19.003], [3.742, 0.922, 16.955], [0.406, 5.62, 17.347], [5.37, 2.401, 22.248], [6.431, 2.278, 15.829], [5.452, 5.049, 16.846], [3.624, 8.946, 22.626], [10.42, 0.318, 16.866], [5.515, 10.378, 17.035], [1.872, 6.179, 20.858], [7.122, 6.505, 22.67], [10.016, 0.659, 15.004], [7.12, 5.064, 21.144], [1.871, 3.651, 20.663], [0.719, 6.041, 15.276], [5.374, 3.648, 20.661], [3.62, 10.313, 21.149], [3.86, 7.927, 18.061], [8.87, 8.898, 20.664], [7.689, 6.22, 16.403], [0.122, 6.505, 22.672], [5.369, 0.927, 20.86], [7.121, 1.256, 22.67], [9.241, 1.854, 17.591], [1.598, 7.005, 12.292], [2.94, 8.036, 13.243], [8.87, 2.402, 22.245], [3.622, 3.696, 22.62], [1.686, 6.965, 18.01], [1.873, 7.65, 22.25], [1.871, 0.928, 20.859], [0.12, 1.256, 22.672], [3.623, 6.503, 22.67], [6.954, 2.402, 18.608], [2.264, 4.716, 16.705], [3.907, 5.204, 18.947], [0.121, 10.315, 21.148], [3.621, 5.064, 21.144], [8.687, 8.668, 18.528], [8.573, 9.9, 16.949], [5.392, 3.87, 18.598], [3.667, 6.173, 17.133], [7.194, 4.914, 19.01], [3.511, 9.942, 14.889], [4.271, 7.415, 15.441], [5.372, 7.651, 22.246], [1.871, 2.401, 22.248], [0.12, 8.946, 22.623], [5.44, 9.002, 18.543], [9.433, 7.088, 17.559], [3.321, 1.891, 15.217], [8.871, 0.925, 20.858], [1.957, 8.954, 18.419], [5.369, 8.899, 20.661], [7.244, 1.051, 17.212], [7.17, 10.107, 19.045], [5.372, 6.176, 20.855], [4.212, 2.47, 17.916], [7.118, 8.947, 22.62], [3.665, 10.167, 18.981], [7.121, 3.698, 22.622], [0.763, 8.926, 16.45], [0.118, 3.698, 22.619], [0.121, 5.066, 21.145], [8.872, 7.651, 22.249], [8.872, 6.178, 20.858], [0.031, 9.718, 18.904], [8.731, 3.594, 18.576], [7.03, 5.26, 14.767], [8.896, 7.424, 13.093], [7.535, 4.692, 11.53], [0.577, 3.007, 14.801], [9.629, 6.204, 11.898], [6.882, 7.688, 17.823], [7.558, 0.201, 12.694], [1.874, 0.412, 17.409], [1.956, 4.393, 14.724], [0.06, 7.806, 15.222], [5.645, 3.927, 15.058]]}, "structure_after_r2SCAN": {"cell_angstrom": [10.5, 10.5, 28.0], "elements": "O O O O O O Si O Si Si Si O O O O O Si Si Si O O O O O O Si Si Si O O O Si O O O O Si O O O O Si O O O O Si Si O O Si Si O O Si O O O O O Si Si Si Si O O O Si O O O Si O O Hf O O Hf Hf Hf O O O Hf O O O O Hf O O O Hf O O Hf O O O O Hf O Hf O O Hf O O O O O O Hf Hf Hf O Hf Hf O O O Hf Hf O Hf O O O Hf O Hf O O O O O O O O Hf Hf O O Hf O Ga O O O O O O Sn Ga Sn", "tags": "01000110010010111010110110011101111010000110111101110000110000011010101022221112112112212212212122211122122221112211111112221112121121212122221111111111111", "positions_angstrom": [[2.609, 7.785, 8.363], [5.478, 9.154, 13.27], [5.663, 5.964, 8.58], [4.306, 8.141, 6.415], [8.296, 1.01, 6.251], [7.575, 8.204, 12.118], [8.62, 1.153, 11.741], [8.242, 5.737, 7.575], [5.286, 4.387, 8.514], [0.196, 1.77, 13.789], [10.488, 8.053, 6.529], [6.395, 3.799, 7.504], [4.059, 0.917, 12.61], [2.153, 3.563, 5.795], [5.648, 3.741, 9.942], [1.282, 9.955, 9.444], [3.048, 0.907, 13.849], [8.825, 5.439, 6.088], [1.286, 8.332, 9.14], [3.838, 4.085, 7.852], [4.652, 1.35, 10.128], [3.267, 3.159, 11.546], [0.274, 1.742, 6.085], [7.75, 2.149, 10.771], [8.8, 7.439, 14.865], [6.728, 1.001, 6.582], [0.624, 3.317, 6.329], [4.156, 8.651, 14.105], [7.931, 6.625, 9.823], [9.563, 0.185, 10.837], [6.477, 1.127, 8.21], [5.633, 0.279, 9.379], [1.566, 1.055, 13.232], [6.276, 9.962, 10.645], [5.743, 2.837, 12.258], [6.797, 8.0, 7.599], [0.43, 3.651, 9.471], [1.538, 8.068, 6.011], [9.853, 0.628, 8.279], [2.889, 5.972, 6.34], [6.051, 10.086, 6.158], [2.58, 4.598, 11.371], [1.635, 4.505, 10.083], [4.785, 4.361, 5.435], [0.603, 2.106, 9.976], [3.282, 6.013, 11.393], [4.431, 2.07, 11.56], [0.127, 0.58, 9.666], [9.567, 6.902, 5.791], [9.556, 4.402, 9.901], [6.67, 9.506, 12.184], [8.725, 5.527, 10.74], [9.976, 4.324, 5.759], [4.895, 9.647, 8.479], [7.15, 6.618, 8.392], [6.222, 2.207, 5.598], [4.013, 4.668, 14.203], [1.156, 7.664, 10.569], [7.487, 4.775, 5.326], [0.604, 3.731, 7.883], [3.409, 4.463, 6.318], [5.507, 8.925, 7.161], [6.265, 3.812, 5.884], [6.752, 3.39, 11.081], [1.573, 4.842, 12.701], [0.049, 7.833, 8.18], [9.07, 4.809, 16.587], [2.859, 7.511, 6.779], [0.179, 8.248, 13.234], [9.984, 9.557, 6.18], [9.612, 2.091, 12.635], [9.77, 0.587, 6.672], [8.994, 3.802, 20.37], [2.001, 9.053, 20.377], [7.244, 10.467, 20.855], [3.744, 1.407, 22.384], [10.606, 4.747, 18.729], [3.83, 1.058, 16.708], [0.497, 5.738, 17.067], [5.496, 2.554, 21.958], [6.546, 2.418, 15.509], [5.57, 5.202, 16.586], [3.75, 9.098, 22.335], [10.531, 0.472, 16.637], [5.624, 10.53, 16.743], [1.997, 6.332, 20.567], [7.247, 6.658, 22.38], [10.036, 0.696, 14.774], [7.246, 5.217, 20.854], [1.997, 3.804, 20.373], [0.946, 6.211, 15.018], [5.499, 3.8, 20.371], [3.745, 10.466, 20.859], [3.969, 7.994, 17.954], [8.996, 9.051, 20.374], [7.772, 6.319, 16.228], [0.248, 6.658, 22.382], [5.495, 1.08, 20.57], [7.246, 1.408, 22.38], [9.353, 1.996, 17.318], [1.65, 7.033, 12.292], [2.988, 8.183, 13.11], [8.995, 2.555, 21.955], [3.747, 3.849, 22.329], [1.79, 7.091, 17.718], [1.998, 7.802, 21.96], [1.996, 1.081, 20.569], [0.246, 1.409, 22.382], [3.748, 6.656, 22.38], [7.066, 2.548, 18.283], [2.328, 4.759, 16.535], [4.016, 5.31, 18.692], [0.246, 10.468, 20.858], [3.746, 5.217, 20.854], [8.792, 8.811, 18.263], [8.689, 10.032, 16.697], [5.518, 4.009, 18.309], [3.716, 6.294, 16.916], [7.33, 5.07, 18.693], [3.509, 10.098, 14.758], [4.309, 7.596, 15.327], [5.497, 7.804, 21.956], [1.996, 2.554, 21.958], [0.245, 9.099, 22.333], [5.547, 9.147, 18.249], [9.536, 7.203, 17.359], [3.287, 2.072, 14.966], [8.996, 1.078, 20.567], [2.07, 9.078, 18.14], [5.494, 9.052, 20.371], [7.356, 1.189, 16.888], [7.271, 10.256, 18.764], [5.497, 6.329, 20.565], [4.334, 2.635, 17.592], [7.244, 9.1, 22.33], [3.79, 10.33, 18.662], [7.246, 3.851, 22.332], [0.898, 9.072, 16.239], [0.243, 3.85, 22.329], [0.246, 5.218, 20.855], [8.997, 7.804, 21.958], [8.997, 6.33, 20.568], [0.141, 9.864, 18.64], [8.858, 3.722, 18.296], [7.159, 5.419, 14.532], [8.957, 7.52, 12.964], [7.55, 4.688, 11.522], [0.604, 3.054, 14.698], [9.641, 6.199, 11.882], [6.984, 7.838, 17.567], [7.602, 0.286, 12.672], [1.968, 0.582, 17.176], [2.088, 4.342, 14.587], [0.155, 7.948, 15.039], [5.779, 4.084, 14.767]]}, "run_times": ["melt and quench of 2 cells with the learned potential PET-MAD, 64 runs (155 atoms): 1,915 to 4,981 s each on 4 vCPUs (AMD EPYC, Intel Xeon).", "r²SCAN relaxation, 128 runs (155 atoms): 108 to 999 s each on 16 vCPUs (AMD EPYC, Intel Xeon).", "HSE06 single point, 4 runs (155 atoms): 549 to 798 s each on 16 vCPUs (AMD EPYC, Intel Xeon)."]}